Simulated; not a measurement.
{"formula": "C14H14CoN2O8", "space_group": "P-1", "property": "electronic permittivity and Born charges", "method": {"name": "HSE06 perturbation theory, with the ions held, on the structure from r²SCAN+rVV10, in its magnetic order", "program": "dft", "known_error": "In our tests of HSE06 on 15 magnetic insulators, beside four in which it gave no value or didn't finish, the electronic permittivity was typically 6% from the measured one, and no crystal's mean error was much over 10%, except in two compounds of Eu, whose values were 20 and 51% too high, but no tested crystal was molecular or hydrogen-bonded or was made of layers or chains."}, "notes": ["The indices and the reflectance, at normal incidence, hold well below the gap and above the vibrations, and the polarisability is by Clausius and Mossotti's relation. A single permittivity is a mean over directions, and the single index and the reflectance follow from the mean electronic permittivity. The principal indices are listed lowest first, and the birefringence is their spread.", "Tensors have x along a and y in the plane of a and b, and a Born tensor is that of the atom at its site's listed position, with a row for each direction of the field. An element's sites are numbered in the structure's order.", "The structure's stability wasn't tested in HSE06.", "The remaining notes are on the crystal's structure and ground state.", "Without a U, the gap in r²SCAN+rVV10 of a compound with moments on an open d shell can be several times too narrow.", "r²SCAN+rVV10 can choose the wrong magnetic order, or give one to a crystal that really has none."], "caution": "Some of these results are doubtful; see the notes after them.", "values": {"electronic_permittivity": 3.23, "refractive_index": 1.8, "principal_refractive_indices": [1.5, 1.732, 2.107], "birefringence": 0.606, "reflectance_below_the_gap": 0.081, "electronic_polarisability_Å3_per_formula_unit": 34.6, "electronic_permittivity_tensor": [[2.82, -0.4, 0.09], [-0.4, 2.7, -0.64], [0.09, -0.64, 4.17]], "born_charges_e": [{"site": "N", "mean": 0.95, "tensor": [[0.1, -0.24, 0.19], [-0.19, 0.64, -1.05], [0.24, -1.14, 2.12]]}, {"site": "H1", "mean": 0.23, "tensor": [[0.21, 0.04, -0.04], [0, 0.22, -0.01], [-0.03, 0.07, 0.25]]}, {"site": "H2", "mean": 0.11, "tensor": [[0.04, -0.02, -0.06], [0.01, 0.24, 0.05], [-0.06, -0.05, 0.05]]}, {"site": "H3", "mean": 0.23, "tensor": [[0.26, -0.07, -0.02], [-0.09, 0.27, 0.02], [-0.05, 0.01, 0.14]]}, {"site": "H4", "mean": 0.76, "tensor": [[0.4, -0.15, 0.43], [-0.1, 0.44, -0.25], [0.28, -0.2, 1.42]]}, {"site": "H5", "mean": 0.19, "tensor": [[0.2, -0.04, -0.04], [-0.04, 0.23, 0.07], [-0.04, 0.02, 0.15]]}, {"site": "H6", "mean": 0.27, "tensor": [[0.42, -0.15, 0.03], [-0.17, 0.27, -0.01], [0.02, 0.01, 0.13]]}, {"site": "H7", "mean": 0.77, "tensor": [[1.14, -0.12, 0.42], [-0.34, 0.42, -0.13], [0.8, -0.13, 0.74]]}, {"site": "Co", "mean": 2.38, "tensor": [[1.7, -0.15, -0.25], [0.42, 2.53, -0.12], [-0.76, -1.08, 2.91]]}, {"site": "C1", "mean": 0.27, "tensor": [[0.24, -0.11, 0.06], [-0.12, 0.1, -0.11], [0.11, 0.03, 0.48]]}, {"site": "C2", "mean": 1.7, "tensor": [[1.93, -0.77, -0.38], [-0.83, 0.87, 0.25], [-0.2, 0.06, 2.3]]}, {"site": "C3", "mean": -0.22, "tensor": [[0.02, 0.06, -0.12], [0.03, -0.24, 0.01], [-0.18, 0.12, -0.45]]}, {"site": "C4", "mean": 0.07, "tensor": [[-0.11, 0.14, -0.14], [0.18, -0.08, 0.09], [-0.23, 0.2, 0.39]]}, {"site": "C5", "mean": -0.23, "tensor": [[-0.12, -0.1, 0.2], [0, -0.06, -0.03], [0.04, -0.05, -0.53]]}, {"site": "C6", "mean": -0.22, "tensor": [[-0.29, 0.15, -0.28], [0.14, -0.2, 0.18], [-0.11, 0.02, -0.18]]}, {"site": "C7", "mean": -0.01, "tensor": [[0.05, -0.07, 0.25], [-0.1, 0.13, 0.01], [0.29, 0.02, -0.2]]}, {"site": "O1", "mean": -1.51, "tensor": [[-1.21, 0.36, 0.54], [0.31, -0.9, -0.32], [0.25, -0.04, -2.41]]}, {"site": "O2", "mean": -1.7, "tensor": [[-0.92, 0.13, -0.42], [-0.01, -1.42, 1.06], [-0.32, 1.37, -2.78]]}, {"site": "O3", "mean": -1.47, "tensor": [[-1.89, 0.71, -0.16], [0.7, -1.13, 0.06], [-0.09, 0.01, -1.38]]}, {"site": "O4", "mean": -1.37, "tensor": [[-1.32, 0.33, -0.36], [0.39, -1.09, 0.18], [-0.35, 0.21, -1.7]]}]}, "structure": {"cell": {"a": 5.237, "b": 6.962, "c": 9.707, "alpha": 88.4, "beta": 83.15, "gamma": 75.44}, "sites": [["N", "2i", 0.1347, 0.3206, 0.8308], ["H", "2i", 0.2468, 0.5357, 0.0933], ["H", "2i", 0.2788, 0.0094, 0.4349], ["H", "2i", 0.3565, 0.3908, 0.3224], ["H", "2i", 0.3803, 0.8152, 0.8454], ["H", "2i", 0.446, 0.3125, 0.5113], ["H", "2i", 0.5177, 0.1861, 0.7498], ["H", "2i", 0.4761, 0.197, 0.0152], ["Co", "1a", 0, 0, 0], ["C", "2i", 0.0316, 0.4681, 0.5699], ["C", "2i", 0.0552, 0.9374, 0.691], ["C", "2i", 0.0677, 0.0183, 0.4405], ["C", "2i", 0.1058, 0.5592, 0.1856], ["C", "2i", 0.1599, 0.4845, 0.3143], ["C", "2i", 0.2843, 0.3548, 0.5942], ["C", "2i", 0.3318, 0.2823, 0.7244], ["O", "2i", 0.1033, 0.0117, 0.1988], ["O", "2i", 0.1749, 0.2317, 0.9515], ["O", "2i", 0.3009, 0.8609, 0.6857], ["O", "2i", 0.3609, 0.7941, 0.9475]], "relaxed_in": "r²SCAN+rVV10", "starting_structure": "a measured one from the Crystallography Open Database"}, "ground_state": {"method": "r²SCAN+rVV10", "program": "dft", "energy_above_hull_meV_per_atom": 268, "magnetic_order": "antiferromagnetic"}, "notes_on_the_results": {"notes": ["Light that passes straight through the layers has indices of 1.515 and 2.099, which differ by 0.584.", "Where the gap without exact exchange is narrow or closed, as it is here, HSE06's electronic permittivity can be far off.", "The remaining notes are on the crystal's structure and ground state.", "Its volume ends 6% smaller than in the measured structure from which it began. The calculation leaves out thermal and zero-point expansion."]}, "run_times": {"this_property": ["HSE06 single point (78 atoms, 18 k-points, spin-polarised): 4.7 min on 16 vCPUs (Intel Xeon).", "HSE06 DFPT permittivity and Born charges with their ground state (78 atoms, 18 k-points, further k-points of its own for the field's response, spin-polarised): 19 min on 32 vCPUs (Intel Xeon).", "Together these used 11 vCPU-hours."]}}